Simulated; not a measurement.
{"formula": "BaZn(BO3)F", "space_group": "P-6", "property": "Raman spectrum", "method": {"name": "harmonic modes at Γ, from force constants, Born charges and Raman tensors by perturbation theory in r²SCAN, with Placzek's formula for a powder's areas at 532 nm and 300 K, off resonance", "program": "The DFT code, with our own scripts for the modes, their symmetries and their areas", "known_error": "In our tests on 40 insulators, half of 110 measured Raman lines were met within 1.4%, and nine in ten within 7%; the line of largest area was the one that is measured strongest in 8 of 10 crystals (whose spectra we took from memory), and no efficiency was set against a measured one."}, "notes": ["Strongest means of largest area. Widths aren't calculated, and a narrow line may stand taller.", "Only a few kinds of bond are examined in naming a mode's motion, so it may also stretch others.", "Stability away from Γ wasn't calculated.", "The remaining notes are on the crystal's structure and ground state.", "The gap in r²SCAN is typically 20 to 30% too narrow, by our tests."], "caution": "Some of these results are doubtful; see the notes after them.", "structure": {"cell": {"a": 5.062, "c": 4.294}, "sites": [["Ba", "1a", 0, 0, 0], ["Zn", "1d", "1/3", "2/3", 0.5], ["B", "1f", "2/3", "1/3", 0.5], ["O", "3k", 0.3837, 0.074, 0.5], ["F", "1c", "1/3", "2/3", 0]], "relaxed_in": "r²SCAN", "starting_structure": "a measured one from the Crystallography Open Database"}, "values": {"lines_allowed_by_symmetry": 8, "strongest_line_cm-1": 210, "strongest_line_percent_of_area": 42, "strongest_line_efficiency_1e-9_per_cm_per_sr": 39, "total_efficiency_1e-9_per_cm_per_sr": 95, "lines": [{"frequency_cm-1": 119, "symmetry": "E′", "area_percent_of_strongest": 10, "kinetic_energy_and_motion": "Ba 50%, Zn 22%"}, {"frequency_cm-1": 170, "symmetry": "E′", "area_percent_of_strongest": 28, "kinetic_energy_and_motion": "F 79%"}, {"frequency_cm-1": 210, "symmetry": "E″", "area_percent_of_strongest": 100, "kinetic_energy_and_motion": "O 100%; turns BO₃ groups"}, {"frequency_cm-1": 309, "symmetry": "E′", "area_percent_of_strongest": 2, "kinetic_energy_and_motion": "O 49%, Zn 41%"}, {"frequency_cm-1": 392, "symmetry": "A′", "area_percent_of_strongest": 79, "kinetic_energy_and_motion": "O 100%; turns BO₃ groups"}, {"frequency_cm-1": 655, "symmetry": "E′", "area_percent_of_strongest": 2, "kinetic_energy_and_motion": "O 90%; bends BO₃ groups"}, {"frequency_cm-1": 945, "symmetry": "A′", "area_percent_of_strongest": 16, "kinetic_energy_and_motion": "O 100%; stretches B–O symmetrically"}, {"frequency_cm-1": 1252, "symmetry": "E′", "area_percent_of_strongest": 3, "kinetic_energy_and_motion": "B 74%, O 26%; stretches B–O antisymmetrically"}], "optical_modes_by_where_symmetry_allows_them": {"Raman": "2A′ + E″", "infrared": "4A″", "Raman and infrared": "5E′"}, "mean_electronic_permittivity": 2.9}, "ground_state": {"method": "r²SCAN", "program": "dft", "energy_above_hull_meV_per_atom": 8, "magnetic_order": "none"}, "notes_on_the_results": {"notes": ["The line at 392 cm⁻¹ is 79% as strong as the strongest, so the calculation's error could make them change places.", "Polar modes are given at their transverse frequencies, with only the Raman area that is scattered within about 15 cm⁻¹ of those. Their longitudinal and oblique waves scatter at other frequencies, up to 1348 cm⁻¹, and are left out of the lines, the total and the shares."]}, "run_times": {"this_property": ["r²SCAN DFPT Γ-point phonons, permittivity and Born charges with their ground state (7 atoms, 150 k-points, further k-points of its own for the field's response): 10 s on 16 vCPUs (AMD EPYC).", "r²SCAN DFPT Raman tensors and χ⁽²⁾ with their ground state (7 atoms, 36 k-points, 5×5×5 k-mesh for the density and further k-points of its own for the field's response): 24 s on 16 vCPUs (AMD EPYC).", "Together these used 9.1 vCPU-minutes."]}}